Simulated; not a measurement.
{"formula": "Sr2Ca3Ga4", "space_group": "P2_1/c", "property": "relaxed structure and formation energy", "method": {"name": "r²SCAN", "program": "dft", "known_error": "On alloys and other crystals with few anions or none in our tests, it missed measured formation enthalpies by 0.05 eV per atom and volumes by 1.5% on average. Its competing phases and elements may have used any of our builds. Put on one zero, their energies agreed within 0.13 meV per atom in nine of ten, but about one magnetic run in fifty ended in another state."}, "notes": ["A learned potential took the relaxation's first steps, and DFT finished it. No distortion of lower symmetry was looked for, except any that an order of spins or orbitals brings, so the crystal may be unstable against one.", "The hull is built from a list of measured and predicted phases of these elements, in the same method. Most of those were relaxed by a learned potential and then loosely by DFT, which in a few left the potential's cell as it was.", "The states at the Fermi level are averaged over about 0.1 eV.", "A label such as Ca1 counts that element's sites, in the structure's order.", "The formation energy is relative to fcc Sr (ferromagnetic in r²SCAN, unlike the real metal; the moments lower that metal by about 8 meV per Sr atom), fcc Ca and α-Ga.", "Our list of phases has no other structure of this formula, so none was compared."], "structure": {"cell": {"a": 8.238, "b": 8.265, "c": 8.298, "beta": 105.68}, "sites": [["Sr", "4e", 0.2979, 0.178, 0.3979], ["Ca", "2a", 0, 0, 0], ["Ca", "4e", 0.2559, 0.6844, 0.2493], ["Ga", "4e", -0.0004, 0.106, 0.6031], ["Ga", "4e", 0.4137, 0.5261, 0.5993]], "relaxed_in": "r²SCAN", "before_relaxation": {"source": "a calculated one from the Alexandria database", "space_group": "P2_1/c", "cell": {"a": 8.285, "b": 8.348, "c": 8.241, "beta": 106.44}, "sites": [["Sr", "4e", 0.3027, 0.175, 0.4093], ["Ca", "2a", 0, 0, 0], ["Ca", "4e", 0.2554, 0.6834, 0.25], ["Ga", "4e", 0.0024, 0.1091, 0.6065], ["Ga", "4e", 0.4164, 0.5289, 0.6066]]}}, "values": {"formation_energy_eV_per_atom": -0.45, "energy_above_hull_meV_per_atom": 34, "cohesive_energy_eV_per_atom": 2.81, "band_gap_eV": 0.0, "states_at_fermi_level_per_eV_per_atom": 0.69, "unenhanced_sommerfeld_coefficient_mJ_per_K2_per_mol_of_atoms": 1.62, "density_g_per_cm3": 3.51, "volume_Å3_per_atom": 30.22, "magnetic_order": "none", "dimensions_of_bonding": 3, "is_polar": false, "nearest_neighbours_Å": {"Ga–Ga": 2.45, "Ca–Ga": 3.13, "Sr–Ga": 3.33}, "neighbours": {"Sr": "6 Ga at 3.33 to 3.46 Å and 8 Ca at 3.84 to 4.39 Å [1 more Ga at 4.39 Å]", "Ca1": "6 Ga (2 at 3.29, 2 at 3.37 and 2 at 3.41 Å), 4 Ca (2 at 3.63 and 2 at 3.67 Å) and 4 Sr (2 at 3.84 and 2 at 3.87 Å)", "Ca2": "6 Ga at 3.13 to 3.21 Å, 2 Ca at 3.63 and 3.67 Å and 6 Sr at 4.18 to 4.39 Å [2 more Ca at 4.29 Å]", "Ga1": "1 Ga at 2.45 Å, 5 Ca at 3.17 to 3.41 Å and 3 Sr (1 at 3.39, 1 at 3.40 and 1 at 3.46 Å)", "Ga2": "1 Ga at 2.49 Å, 4 Ca at 3.13 to 3.29 Å and 3 Sr (1 at 3.33, 1 at 3.34 and 1 at 3.41 Å)"}, "lowest_mixture_of_other_formulas": [{"formula": "Ca8Ga7", "space_group": "P2_13", "share_of_atoms": 0.463, "formation_energy_eV_per_atom": -0.519, "structure_is_by_analogy": true}, {"formula": "Sr8Ga7", "space_group": "P2_13", "share_of_atoms": 0.417, "formation_energy_eV_per_atom": -0.481, "structure_is_from": "the Materials Project"}, {"formula": "Ca28Ga11", "space_group": "Imm2", "share_of_atoms": 0.12, "formation_energy_eV_per_atom": -0.362, "structure_is_from": "the Materials Project"}], "energy_above_that_mixture_meV_per_atom": 34}, "notes_on_the_results": {"notes": ["The relaxed crystal is itself among the listed phases, one from Alexandria.", "No moments survive from a start with parallel spins."]}, "run_times": {"relaxation_and_ground_state": ["The learned potential PET-MAD, first guess at the structure, which DFT may not use (18 atoms): 12 s on 4 vCPUs (Intel Xeon).", "r²SCAN single point, 4 runs (18 atoms): from 9 s (72 k-points, light settings) to 20 s (150 k-points) on 16 vCPUs (AMD EPYC), summing to 67 s.", "r²SCAN relaxation (18 atoms, 72 k-points, 6 steps): 19 s on 16 vCPUs (AMD EPYC).", "r²SCAN single point with band energies (18 atoms, 90 k-points, bands at 161 k-points): 32 s on 16 vCPUs (AMD EPYC).", "Together these used 32 vCPU-minutes."]}}